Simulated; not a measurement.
{"step": "Si2Cl6* → SiCl2SiCl3* + Cl*", "covered_by": "Br*, 12 in the cell, or 8.8 a nm²", "face": "C54-TiSi₂(111)", "about": "Part of a network of reactions for the thermal atomic layer deposition of TiSi2 on itself. The slab was cut from the crystal at rev-vdW-DF2's lattice (a = 4.805, b = 8.267, c = 8.541 Å), and is 6.9 Å thick, with its lowest 42% of atoms held and Si outermost. In rev-vdW-DF2 it had the lowest surface energy of 26 endings of 9 low-index faces that aren't polar, each in its smallest cell, at chemical potentials midway between those of the film's equilibria with its two neighbouring solids. In rev-vdW-DF2's tests of this slab with Cl, CO and an adatom, a finer k-mesh than the energies' moved an energy of adsorption by up to 0.01 eV (1.1%), a wider cell (where the site was the same) by 0.006 eV (0.5%), and more held layers by 0.04 eV (3.5%), where the percentages are of those energies' mean size. The film is taken to be this form of the crystal, though it may grow in another, or be amorphous.", "method": "Plane-wave PAW DFT in our DFT code. rev-vdW-DF2 made the structures and vibrations, from starts that learned potentials proposed, and r²SCAN+rVV10, optB88-vdW and RPBE are single points on those structures. optB88-vdW is close kin to rev-vdW-DF2, so their agreement shows little. RPBE has no dispersion, so it binds large fragments too weakly, to the slab and to each other. A star marks what is adsorbed. Energies are electronic, with no zero-point energy unless they say so. PET-MAD ran with D3 dispersion. The slab is Ti24Si48, with its lowest 30 atoms held, in a cell of 1.36 nm² by 27.5 Å, with a dipole correction. Its k-mesh is 2×2 shifted for structures and 3×3 for energies, which are extrapolated from a Gaussian smearing of 0.2 eV. Each energy had a search for lower electronic states. rev-vdW-DF2's also tested for a magnet, and the other methods have spin only where it found one. In a bond or a structure the slab's atoms are marked (s) and the layer's (l), and z is from the slab's highest atom under the layer alone. Atoms count as bonded within 1.22 times the sum of their covalent radii plus 0.1 Å, and hollows of different stacking aren't told apart. Wavenumbers are with the slab held still, so by the reduced mass the stretch of a bond to one of its atoms is too low, by up to about half where that atom is much the lighter. The layer is held still too, so the stretch of a heavy atom's bond to one of its light atoms can be several times too low. The layer's copies are spectators, and whatever the equation names is added to them. Every structure has that same count, which stay whole on the slab but are arranged anew, and its energy is taken against the layer alone, as its own search arranged it, which needn't be the lowest way. What is added can squeeze the spectators into the rest of a small cell, which can cost more than on a wide face at this coverage. Only a metal atom that is added, bare or in a complex, may bond to spectators, and not if one of its ligands is their like. Any other bond to one counts as another species, and so as another step. Whether such a layer would form, or last at a process's temperature, isn't tested here. Each reactant and product is at its lowest found, in a cell of its own with the whole layer. But Si2Cl6* was sought by landing the free molecule, so a lower form may lie behind a barrier. A path may pass through such a form, and the values still count from the given one.", "the_layer_alone_in_rev-vdW-DF2": {"copies_by_their_bonds": {"Br to 1 Si and 1 Ti": 5, "Br to 1 Si": 4, "Br to 1 Si and 2 Ti": 2, "Br to 2 Si and 1 Ti": 1}, "it_rebuilds_the_face": "It moves atoms of the slab by up to about 1.8 Å."}, "search": "The learned potential PET-MAD began 36 scans and 80 guesses with the bonds half made, tried tops in 112 further arrangements of the spectators, and refined the lowest. DFT tried 2 of its lowest paths, and a lower one may exist. Moves between sites, of the spectators too, are taken to be faster than the step.", "known_errors": ["Against 15 barriers of small molecules on Ru, Rh, Ir and NiAl, derived from measurements (three are those of functionals that match molecular beams, one of them RPBE), the mean absolute error was 0.41 eV (46% of the mean size) in rev-vdW-DF2, 0.50 (55%) in r²SCAN+rVV10, 0.35 (39%) in optB88-vdW and 0.16 (18%) in RPBE. On average rev-vdW-DF2 put the 7 from the gas 0.56 eV (77%) too low, the 5 splittings on the surface 0.29 eV (31%) too low and the 3 recombinations 0.28 eV (22%) too high. In rev-vdW-DF2, 29 differences between them of over 0.2 eV (0.87 on average) were 58% off, and 86% had the right sign. So rev-vdW-DF2 missed our pass mark (0.2 eV and 25%, with differences under 50% off and 85% right in sign). RPBE met it. Trends between faces are barely tested. No measured case had a halogen, a precursor or a large ligand, or was on Mo or a silicide.", "That check is of clean faces. Among spectators only two values were checked, water's binding among O on Ru and CO's barrier to burning among O on Rh (with 0.44 of a layer, against the measured 0.5), and the mean absolute error was 0.18 eV (20% of the mean size) in rev-vdW-DF2, 0.33 (37%) in r²SCAN+rVV10, 0.18 (21%) in optB88-vdW and 0.27 (30%) in RPBE. These are too few for a pass.", "A lower arrangement may exist. A fragment that is no step's reactant has seldom had such a start.", "Of 161 random states and tops on covered faces, a search twice as long from another seed found one lower by over 0.1 eV for 29 (18%), by 1.12 eV at most, and only a higher one for 25. It found one for 1 of the 2 that had none.", "In 14 random cases with no spin in the narrower cells, VASP's r²SCAN+rVV10 gave the saddles' heights over their two ends within 0.008 eV of this program's on average (1.0% of their mean size), and 0.04 eV at worst."], "outcome": "The top is a saddle that was converged on DFT's forces, with a negative curvature along its mode. DFT relaxations from its two sides gave the structures before and after it. Those could stop at 0.05 eV/Å, so either may be a shelf and no true minimum.", "top_above_the_reactants_eV": {"covered": {"r²SCAN+rVV10": 3.42, "optB88-vdW": 3.08, "RPBE": 3.84}, "clean": {"rev-vdW-DF2": 0.41, "r²SCAN+rVV10": 0.56, "optB88-vdW": 0.47, "RPBE": 0.89}}, "top_above_the_free_molecule_eV": {"covered": {"r²SCAN+rVV10": 3.01, "optB88-vdW": 2.54, "RPBE": 4.17, "signs": "agree"}, "clean": {"rev-vdW-DF2": -0.08, "r²SCAN+rVV10": 0.06, "optB88-vdW": -0.18, "RPBE": 1.27}}, "rates": {"about": "By transition-state theory, at kT/h over the highest in free energy of the top and the two sides, with no tunnelling, diffusion or count of equivalent paths. Where two fragments meet, a constant is per site, and is to be multiplied by both coverages. The adsorbate's atoms vibrate harmonically on a rigid slab, with imaginary modes and those under 50 cm⁻¹ raised to that, which understates the entropy of what is loosely bound. They leave out the layer's own vibrations and the entropy of its arrangements. The products apart have no energy here, so no rise to them is counted.", "°C": [200, 300, 400], "forward": {"rev-vdW-DF2_zero_point_change_to_the_top_eV": -0.03, "rev-vdW-DF2_prefactor_over_the_top_at_300_°C_per_s": "6.3e+12", "log10_rate_constant_per_s": {"rev-vdW-DF2": [-18.8, -13.2, -9.3], "r²SCAN+rVV10": [-23.3, -17.0, -12.5], "optB88-vdW": [-19.7, -14.0, -10.0], "RPBE": [-27.8, -20.7, -15.7], "range": [9.0, 7.5, 6.4], "range_without_RPBE": [4.5, 3.8, 3.2]}}, "from_the_gas": {"about": "Of an ideal gas that is trapped at every collision, and then either leaves or takes this step, on 15 sites a nm². It assumes a free way to where the path begins, which may be a ready hole in the layer, so the real chance may be orders of magnitude lower.", "collisions_per_site_and_s_at_10_Pa": [4900.0, 4500.0, 4100.0], "log10_chance_per_collision_if_the_way_in_is_free": {"rev-vdW-DF2": [-32.6, -27.6, -24.0], "r²SCAN+rVV10": [-36.7, -30.9, -26.8], "optB88-vdW": [-31.8, -26.8, -23.4], "RPBE": [-49.1, -41.2, -35.6], "range": [17.3, 14.4, 12.2], "range_without_RPBE": [4.9, 4.1, 3.4]}}}, "in_rev-vdW-DF2": {"apart": {"Si2Cl6*": "it lies clear of the slab", "Cl*": "Cl to 1 Si"}, "along_the_path": {"before": {"eV_against_the_top_on_the_structures_mesh": -2.25, "parting_Si2–Cl3_Å": 2.04, "bonded": "it lies clear of the slab"}, "top": {"eV_against_the_top_on_the_structures_mesh": 0.0, "parting_Si2–Cl3_Å": 3.1, "bonded": "Cl to 1 Si"}, "after": {"eV_against_the_top_on_the_structures_mesh": -0.09, "parting_Si2–Cl3_Å": 3.54, "bonded": "Cl to 1 Si"}}, "at_the_top": {"bonds_to_the_slab_Å": {"Cl3–Si(s)": [2.12]}, "own_bonds_Å": {"Cl1–Si2": 2.07, "Si2–Cl4": 2.07, "Si2–Si5": 2.37, "Si5–Cl6": 2.05, "Si5–Cl7": 2.05, "Si5–Cl8": 2.05}, "bader_charge_e": -0.69, "bader_charges_e": {"Cl1": -0.71, "Si2": 1.49, "Cl3": -0.73, "Cl4": -0.71, "Si5": 2.11, "Cl6": -0.72, "Cl7": -0.71, "Cl8": -0.72}, "work_function_eV": {"the_layer_alone": 5.24, "with_it": 5.41}, "moment_of_the_cell_μB": 0.88, "wavenumbers_cm-1": "27i 3 13 22 27 30 37 53 63 113 113 124 132 163 179 188 215 290 325 448 533 537 565 569", "to_the_nearest_spectators_Å": ["Cl3–Br(l) 3.29", "Cl3–Br(l) 3.34", "Cl3–Br(l) 3.41"], "structure_Å": "Cl1 0.00 0.00 4.26; Si2 0.35 2.04 4.22; Cl3 0.01 3.69 1.63; Cl4 -1.27 3.00 5.07; Si5 2.27 2.50 5.54; Cl6 2.50 4.54 5.62; Cl7 2.15 1.76 7.45; Cl8 3.88 1.67 4.58; Si(s) -1.37 3.88 0.02; Br(l) -3.00 2.52 1.02; Br(l) -2.39 5.87 0.81; Br(l) 2.76 1.83 0.85"}}, "notes": ["The two faces' tops are bound in unlike ways, so their difference includes a change of path.", "In RPBE the reactant lies above the free molecule at this structure, so barriers and rates from that state mean little there."], "doubts": ["Some of these results are doubtful; see the notes after them."], "notes_on_the_results": {"doubts": ["Si2Cl6*, with the layer, moves an atom of the slab by about 2.06 Å, so it doesn't simply lie on the face as that was cut.", "Cl*, with the layer, moves an atom of the slab by about 2.21 Å, so it doesn't simply lie on the face as that was cut.", "In rev-vdW-DF2 1 of 5 starts of Cl* didn't stay as they were. The lowest of those moved an atom of the surface by 2.5 Å, 0.12 eV below the given state, which may be short-lived.", "The top, with the layer, moves an atom of the slab by about 2.13 Å, so it doesn't simply lie on the face as that was cut.", "The layer itself may not last. In rev-vdW-DF2 a structure of it in which one of the slab's atoms left its site lay 0.65 eV lower, and was set aside.", "Past the top one product has yet to bond to the surface. DFT didn't follow the rest of the way, so the barrier may be too low."]}, "run_times": ["a search for a fragment's layers with the learned potential PET-MAD (96 atoms): 2,700 s on 16 vCPUs (AMD EPYC).", "anneals by molecular dynamics, and relaxations with a learned potential, and not DFT (84 atoms): 110 s on one shared H100.", "relaxations with a learned potential, and not DFT (84 atoms): 3 s on one shared H100.", "rev-vdW-DF2 relaxation of a slab in our DFT code, 5 runs (84 atoms): 79 to 139 s each on 16 vCPUs (AMD EPYC).", "rev-vdW-DF2 single point on a slab in our DFT code, with a search for lower electronic states, 7 runs (84 to 92 atoms): 42 to 1,309 s each on 16 vCPUs (AMD EPYC, Intel Xeon).", "a search for a fragment's poses with the learned potential PET-MAD (80 atoms): 564 s on 16 vCPUs (AMD EPYC).", "a search for a step's saddles with the learned potential PET-MAD, 2 runs (80 to 92 atoms): 1,390 to 4,527 s each on 16 vCPUs (AMD EPYC, Intel Xeon).", "a search for a fragment's poses among spectators with the learned potential PET-MAD (92 atoms): 612 s on 16 vCPUs (AMD EPYC).", "rev-vdW-DF2 search for a saddle and its ends in our DFT code, with the learned potential PET-MAD choosing the steps, 2 runs (92 atoms): 885 to 3,091 s each on 16 vCPUs (AMD EPYC, Intel Xeon).", "r²SCAN+rVV10 single point on a slab in our DFT code, with a search for lower electronic states, 4 runs (84 to 92 atoms): 148 to 630 s each on 16 vCPUs (AMD EPYC, Intel Xeon).", "optB88-vdW single point on a slab in our DFT code, with a search for lower electronic states, 4 runs (84 to 92 atoms): 42 to 319 s each on 16 vCPUs (AMD EPYC, Intel Xeon).", "RPBE single point on a slab in our DFT code, with a search for lower electronic states, 4 runs (84 to 92 atoms): 35 to 729 s each on 16 vCPUs (AMD EPYC, Intel Xeon).", "rev-vdW-DF2 force constants of an adsorbate by finite differences in our DFT code, 4 runs (92 atoms): 514 to 916 s each on 16 vCPUs (AMD EPYC, Intel Xeon)."]}